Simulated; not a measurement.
{"formula": "ScRhCu2", "space_group": "I4/mmm", "property": "electric field gradients and quadrupole couplings", "method": {"name": "r²SCAN", "program": "dft", "known_error": "In our tests on 74 crystals, 83 quadrupole couplings of various elements lay typically 10% from the measured ones, and within 25% four times in five, though small ones can be far off."}, "notes": ["The gradients are for atoms at rest. Vzz is the tensor's principal value of largest size. A coupling is the size of eQVzz/h, for the isotope's tabulated quadrupole moment Q (Stone, IAEA, INDC(NDS)-0833, 2021)."], "caution": "Some of these results are doubtful; see the notes after them.", "structure": {"cell": {"a": 3.675, "c": 8.246}, "sites": [["Sc", "2a", 0, 0, 0], ["Rh", "2b", 0, 0, 0.5], ["Cu", "4d", 0, 0.5, 0.25]], "relaxed_in": "r²SCAN", "starting_structure": "a calculated one from the Alexandria database"}, "values": {"sites": {"Sc": {"Vzz_1e21_V_per_m2": 0.39, "asymmetry": 0.0, "isotope": "45Sc", "quadrupole_coupling_size_MHz": 2.07, "highest_NQR_line_MHz": 0.443}, "Rh": {"Vzz_1e21_V_per_m2": -19.6, "asymmetry": 0.0}, "Cu": {"Vzz_1e21_V_per_m2": 0.42, "asymmetry": 0.0, "Vzz_axis": "along c", "isotope": "63Cu", "quadrupole_coupling_size_MHz": 2.25, "highest_NQR_line_MHz": 1.13}}}, "ground_state": {"method": "r²SCAN", "program": "dft", "energy_above_hull_meV_per_atom": 69, "magnetic_order": "none"}, "notes_on_the_results": {"notes": ["By Löwdin's projections, Cu's d orbitals hold 9.73 electrons, and dxy + dx²−y² − (dxz + dyz)/2 − dz² is +0.01, with z along the axis of Vzz. These counts move charge from anions to cations, so they compare only between sites with like neighbours, and to about 0.03 electron. A positive imbalance makes Vzz more positive, but uneven p orbitals, which aren't counted, often outweigh it.", "At Sc and Rh, a coarser mesh of k-points may change the gradient by up to a quarter, or by 0.04 × 10²¹ V/m² where it is small."]}, "run_times": {"this_property": ["r²SCAN single point with electric field gradients (4 atoms, 18,000 k-points): 33 s on 16 vCPUs (Intel Xeon).", "r²SCAN single point with electric field gradients (4 atoms, 7,776 k-points): 40 s on 4 vCPUs (Intel Xeon).", "r²SCAN single point (4 atoms, 3,888 k-points): 31 s on 4 vCPUs (Intel Xeon).", "Together these used 14 vCPU-minutes."]}}